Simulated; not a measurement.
{"material": "amorphous In₉₁Si₉ oxide", "family": "amorphous oxide semiconductors", "design": {"base": "In", "second": "Si", "second_percent": 9, "third": null, "third_percent": 0, "fourth": null, "fourth_percent": 0}, "nominal_atomic_percent": {"In": 35.76, "O": 60.71, "Si": 3.54}, "method": "One cell of this glass, which learned potentials quenched from the melt and DFT then relaxed. One cell's values scatter about the glass's. Springs kept the hot anions from pairing. So fast a quench leaves more disorder than a real glass has, and the composition may really crystallise or unmix. VASP then calculated the cells in r²SCAN+rVV10 at one k-point, without spin. A learned potential proposes how the ions follow a strain or a field, and directions in which it slides are pinned. That can leave one cell's modulus a fifth too high. The moduli are Voigt's averages, an upper bound. Neighbours are counted within 1.32 times the cation's usual distance to its three nearest anions, and their means are over the cations. The mean bond length averages each kind of bond's median. The formation energy is from the elements' crystals and molecules, with no correction. The electrons' responses are plain r²SCAN's. The spectrum is of independent electrons on a finer mesh, with the empty bands raised by HSE06's shift. Tauc's line is fitted where α is 30,000 to 200,000 per cm, and no gap is given where it ends well below the cells' lowest transitions. The index is at 633 nm, from ε∞ in a finite field, with that spectrum's dispersion.", "check_against_measurements": {"summary": "Against measurements on dense films and bulk glasses of oxides and oxynitrides, this method's mean error, and its root-mean-square error in a change, were: density 1% low and 5% (45 cases); Young's modulus 18% low and 21% (29 cases); index 1% high and 3% (34 cases); dielectric constant κ 3% low and 37% (76 cases); Tauc gap 13% low and 23% (31 cases, and 1 with no value). Over amorphous materials of all sorts, they were 1% high and 2% for 50 bond lengths, and 1% high and 13% for 53 coordination numbers. No formation energy or thermal conductivity was compared.", "properties": {"density": {"bar": "met", "least_change_taken_as_resolved": "12%"}, "Young's modulus": {"bar": "missed, with an error in a change of 21% (23% among films), against a bar of 11% and 64% for predicting no change", "least_change_taken_as_resolved": "26%"}, "refractive index": {"bar": "missed, with an error in a change of 4.1% among films, against a bar of 3.5% and 19% for predicting no change", "least_change_taken_as_resolved": "7%"}, "dielectric constant κ": {"bar": "missed, with an error in a change of 37% (45% among films), against a bar of 15% and 90% for predicting no change", "least_change_taken_as_resolved": "57%"}, "mean bond length": {"bar": "missed, with an error in a change of 2.7% among films, against a bar of 2% and 22% for predicting no change", "least_change_taken_as_resolved": "4%"}, "mean coordination number": {"bar": "missed, with an error in a change of 13% (15% among films), against a bar of 10% and 69% for predicting no change", "least_change_taken_as_resolved": "17%"}}}, "atoms_in_the_cell": {"In": 36, "O": 60, "Si": 3}, "density_g_per_cm3": 6.409, "youngs_modulus_gpa": 101.668, "mean_coordination": 5.462, "mean_bond_length_angstrom": 2.12, "formation_energy_ev_per_atom": -1.874, "bulk_modulus_gpa": 106.762, "shear_modulus_gpa": 37.899, "failures": [], "structure_from_the_learned_potential": {"cubic_cell_side_angstrom": 11.057, "positions_angstrom": {"In": [[2.078, 6.923, 3.968], [1.259, 4.068, 6.447], [5.012, 6.237, 10.636], [3.006, 9.759, 5.413], [10.383, 2.633, 10.565], [5.333, 6.974, 3.751], [8.144, 8.015, 9.516], [8.015, 7.29, 6.572], [9.43, 3.283, 2.444], [7.655, 6.288, 1.458], [3.264, 9.69, 8.574], [5.419, 9.053, 0.686], [0.008, 9.651, 9.368], [1.898, 4.473, 1.541], [7.54, 9.488, 3.37], [7.896, 0.444, 0.247], [2.587, 4.564, 9.361], [0.535, 7.274, 7.086], [5.009, 2.0, 7.404], [7.451, 1.195, 5.149], [5.542, 5.366, 7.497], [7.526, 3.434, 9.859], [1.463, 1.423, 3.796], [8.306, 0.033, 8.166], [10.524, 9.565, 4.733], [5.364, 3.698, 1.367], [7.017, 4.329, 4.586], [4.78, 0.501, 2.88], [2.106, 1.546, 8.239], [2.041, 1.126, 0.302], [6.036, 9.654, 6.337], [9.847, 6.284, 4.366], [10.596, 5.899, 10.072], [4.029, 3.728, 4.461], [10.53, 8.278, 1.603], [2.354, 7.704, 0.443]], "O": [[0.341, 0.41, 5.38], [5.962, 10.794, 4.494], [6.645, 4.895, 0.146], [3.262, 0.293, 6.998], [8.996, 10.586, 1.791], [1.485, 8.685, 8.199], [0.3, 10.174, 2.731], [4.197, 1.312, 9.283], [3.727, 8.16, 4.089], [4.02, 0.456, 0.708], [1.288, 8.543, 5.256], [9.466, 4.254, 9.611], [7.935, 2.682, 3.801], [4.088, 5.954, 8.84], [8.555, 1.573, 9.522], [8.575, 2.454, 0.773], [8.388, 5.44, 5.625], [7.144, 6.452, 8.235], [6.326, 10.561, 1.836], [6.661, 7.908, 2.359], [3.021, 5.151, 3.239], [3.729, 4.441, 0.264], [6.711, 8.057, 5.089], [3.82, 8.79, 10.335], [10.953, 4.03, 1.115], [8.902, 5.255, 2.844], [9.911, 7.818, 5.942], [10.509, 1.545, 3.009], [9.289, 7.044, 0.333], [6.122, 3.557, 8.332], [10.422, 10.887, 7.719], [4.868, 2.548, 2.944], [0.684, 5.773, 5.224], [2.167, 2.977, 4.971], [7.626, 9.128, 7.669], [6.005, 2.137, 0.035], [5.164, 5.411, 5.426], [6.13, 10.747, 10.241], [5.675, 2.756, 5.538], [4.245, 8.858, 6.906], [6.597, 7.615, 10.796], [9.044, 1.581, 6.479], [9.474, 8.125, 3.341], [1.107, 7.011, 2.16], [8.628, 10.451, 4.817], [10.097, 7.498, 8.772], [1.448, 2.737, 9.981], [1.769, 11.022, 9.579], [3.104, 3.365, 7.617], [4.229, 7.25, 1.296], [2.122, 2.334, 1.986], [8.968, 9.944, 9.98], [10.99, 0.738, 0.532], [1.535, 5.852, 10.742], [0.387, 2.284, 7.238], [3.01, 0.046, 3.832], [6.095, 5.184, 2.843], [6.526, 0.536, 7.097], [0.699, 8.881, 0.104], [1.0, 5.389, 8.024]], "Si": [[10.551, 1.052, 6.627], [10.44, 0.252, 2.008], [5.076, 0.9, 10.568]]}}, "structure_relaxed_by_dft": {"cubic_cell_side_angstrom": 11.029, "positions_angstrom": {"In": [[2.066, 6.915, 3.965], [1.249, 4.058, 6.441], [4.993, 6.223, 10.602], [3.0, 9.741, 5.404], [10.355, 2.619, 10.541], [5.293, 6.951, 3.694], [8.125, 7.987, 9.492], [7.987, 7.262, 6.552], [9.412, 3.282, 2.44], [7.637, 6.272, 1.441], [3.266, 9.657, 8.564], [5.409, 9.037, 0.686], [0.008, 9.621, 9.348], [1.904, 4.453, 1.532], [7.527, 9.458, 3.37], [7.874, 0.435, 0.261], [2.58, 4.55, 9.341], [0.536, 7.253, 7.073], [4.974, 1.981, 7.365], [7.422, 1.201, 5.146], [5.515, 5.345, 7.459], [7.508, 3.432, 9.798], [1.456, 1.412, 3.781], [8.266, 0.027, 8.158], [10.494, 9.544, 4.741], [5.374, 3.686, 1.346], [6.991, 4.323, 4.57], [4.779, 0.51, 2.87], [2.094, 1.536, 8.221], [2.042, 1.111, 0.302], [6.018, 9.618, 6.311], [9.83, 6.274, 4.346], [10.581, 5.887, 10.044], [4.003, 3.715, 4.44], [10.475, 8.28, 1.597], [2.345, 7.684, 0.48]], "O": [[0.346, 0.413, 5.38], [5.943, 10.763, 4.474], [6.642, 4.881, 0.117], [3.272, 0.311, 6.966], [8.994, 10.523, 1.795], [1.49, 8.665, 8.175], [0.328, 10.156, 2.745], [4.166, 1.316, 9.266], [3.712, 8.16, 4.071], [4.017, 0.425, 0.713], [1.285, 8.526, 5.255], [9.446, 4.246, 9.589], [7.933, 2.679, 3.801], [4.069, 5.941, 8.802], [8.536, 1.573, 9.497], [8.551, 2.434, 0.785], [8.375, 5.416, 5.607], [7.124, 6.41, 8.219], [6.341, 10.56, 1.817], [6.646, 7.903, 2.333], [3.025, 5.157, 3.221], [3.728, 4.421, 0.252], [6.687, 8.021, 5.059], [3.8, 8.76, 10.329], [10.933, 4.007, 1.117], [8.895, 5.255, 2.821], [9.884, 7.795, 5.93], [10.48, 1.544, 3.01], [9.264, 7.029, 0.323], [6.087, 3.534, 8.295], [10.385, 10.853, 7.705], [4.869, 2.552, 2.928], [0.686, 5.752, 5.22], [2.131, 2.984, 4.938], [7.6, 9.094, 7.652], [5.999, 2.115, 0.03], [5.13, 5.401, 5.391], [6.108, 10.702, 10.189], [5.658, 2.747, 5.513], [4.231, 8.825, 6.898], [6.565, 7.603, 10.749], [9.01, 1.596, 6.472], [9.432, 8.119, 3.342], [1.066, 6.996, 2.172], [8.606, 10.437, 4.821], [10.08, 7.491, 8.749], [1.446, 2.728, 9.963], [1.766, 10.982, 9.557], [3.091, 3.364, 7.58], [4.224, 7.223, 1.321], [2.135, 2.323, 1.979], [8.941, 9.917, 9.976], [10.965, 0.727, 0.532], [1.541, 5.842, 10.73], [0.378, 2.286, 7.238], [3.013, 0.056, 3.825], [6.101, 5.173, 2.811], [6.497, 0.527, 7.082], [0.7, 8.862, 0.113], [0.984, 5.373, 8.025]], "Si": [[10.514, 1.055, 6.621], [10.424, 0.246, 2.014], [5.061, 0.886, 10.534]]}}, "run_times": ["melt and quench on the learned potential PET-MAD-S 1.6 (with VASP's single points, to correct its pressure), 3 runs (102 atoms): 3,044 to 6,302 s each on 16 vCPUs (AMD EPYC).", "r²SCAN+rVV10 relaxation in VASP, 6 runs (99 to 102 atoms): 715 to 2,675 s each on 16 vCPUs (AMD EPYC).", "r²SCAN response to a field in VASP, 4 runs (99 to 102 atoms): 1,784 to 3,260 s each on 16 vCPUs (AMD EPYC, Intel Xeon).", "r²SCAN+rVV10 force constants in VASP, 4 runs (99 to 102 atoms): 884 to 1,515 s each on 16 vCPUs (AMD EPYC).", "r²SCAN+rVV10 elastic constants in VASP, 5 runs (99 to 102 atoms): 1,430 to 2,498 s each on 16 vCPUs (AMD EPYC, Intel Xeon).", "HSE06 levels in VASP, 4 runs (99 to 102 atoms): 174 to 339 s each on 16 vCPUs (AMD EPYC, Intel Xeon).", "r²SCAN optical spectrum in VASP, 4 runs (99 to 102 atoms): 1,204 to 1,862 s each on 16 vCPUs (AMD EPYC, Intel Xeon).", "melt and quench on the learned potential PET-MAD-S 1.6, 2 runs (99 atoms): 2,994 to 3,432 s each on 16 vCPUs (AMD EPYC).", "r²SCAN+rVV10 elastic constants in VASP, with no result: 1,602 s on 16 vCPUs (Intel Xeon).", "melt and quench on the learned potential PET-MAD-S 1.6 (99 atoms): 9,247 s on 4 vCPUs (AMD EPYC)."]}